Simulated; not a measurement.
{"formula": "Mg4SnBi", "space_group": "C2/m", "property": "Bader charges", "method": {"name": "r²SCAN, with Bader's analysis of the density", "program": "our DFT code", "known_error": "In our tests on over 100 crystals, our DFT code's and VASP's mean charges of an element differed by 0.01 e in the median, and by about 0.3 e at most, in perchlorates, where our DFT code's match a calculation with all the electrons."}, "notes": ["A Bader charge is not an oxidation state: in a salt it's usually smaller, and in an alloy it also counts how the atoms share the space.", "Our own script averages the atoms' charges, and gives any maximum of the density on a bond between two like atoms of a non-metal or metalloid to those atoms.", "Electrons between the atoms, as in an electride, count as an atom's unless the density has a maximum there.", "The values leave out spin–orbit coupling."], "values": {"mean_charges_e": {"Mg": 1.43, "Sn": -3.17, "Bi": -2.54}, "mean_basin_volumes_Å3": {"Mg": 9.6, "Sn": 63.2, "Bi": 62.7}}, "structure": {"cell": {"a": 6.84, "b": 6.734, "c": 7.147, "beta": 94.3}, "sites": [["Mg", "8j", 0.2487, 0.2383, 0.7652], ["Sn", "2a", 0, 0, 0], ["Bi", "2d", 0, 0.5, 0.5]], "relaxed_in": "r²SCAN", "starting_structure": "a calculated one from the Alexandria database"}, "ground_state": {"method": "r²SCAN", "program": "our DFT code", "energy_above_hull_meV_per_atom": 89, "magnetic_order": "none"}, "run_times": {"this_property": ["Our DFT code, r²SCAN single point with Bader charges (6 atoms, 576 k-points): 27 s on 4 vCPUs (AMD EPYC)."]}}